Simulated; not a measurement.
{"formula": "Cs2LiHgBr5", "space_group": "Cmc2_1", "property": "electric field gradients and quadrupole couplings", "method": {"name": "r²SCAN+rVV10", "program": "dft", "known_error": "These runs use's own PAW data, which differ from the ground state's."}, "notes": ["The gradients are for atoms at rest. Vzz is the tensor's principal value of largest size. A coupling is the size of eQVzz/h, for the isotope's tabulated quadrupole moment Q (Stone, IAEA, INDC(NDS)-0833, 2021). A site's number counts its element's sites in the structure's order.", "Spin–orbit coupling is left out, which can move the gradients at and beside Hg. In our tests it moved some heavy elements' by next to nothing, and Bi's in Bi₂Se₃ by over half.", "We haven't compared a gradient at Hg with measurement, so the known error doesn't cover it.", "The remaining notes are on the crystal's structure and ground state.", "The gap of a halide in r²SCAN+rVV10 is typically 25 to 35% too narrow, by our tests."], "caution": "Some of these results are doubtful; see the notes after them.", "structure": {"cell": {"a": 4.538, "b": 20.16, "c": 13.984}, "sites": [["Cs", "4a", 0, 0.1129, 0], ["Cs", "4a", 0, 0.1305, 0.3911], ["Li", "4a", 0, 0.4239, 0.2543], ["Hg", "4a", 0, 0.21, 0.6763], ["Br", "4a", 0, 0.0764, 0.6633], ["Br", "4a", 0, 0.2865, 0.0457], ["Br", "4a", 0, 0.3066, 0.3221], ["Br", "4a", 0, 0.3392, 0.6946], ["Br", "4a", 0, 0.4983, 0.3916]], "relaxed_in": "r²SCAN+rVV10", "starting_structure": "a calculated one from the Alexandria database"}, "values": {"sites": {"Cs1": {"Vzz_1e21_V_per_m2": -7.25, "asymmetry": 0.35, "isotope": "133Cs", "quadrupole_coupling_size_MHz": 0.602, "highest_NQR_line_MHz": 0.127}, "Cs2": {"Vzz_1e21_V_per_m2": -2.63, "asymmetry": 0.68, "isotope": "133Cs", "quadrupole_coupling_size_MHz": 0.218, "highest_NQR_line_MHz": 0.045}, "Li": {"Vzz_1e21_V_per_m2": -0.059, "asymmetry": 0.49, "isotope": "7Li", "quadrupole_coupling_size_MHz": 0.057, "highest_NQR_line_MHz": 0.03}, "Hg": {"Vzz_1e21_V_per_m2": -22.7, "asymmetry": 0.48, "Vzz_axis": "towards a neighbouring Br", "isotope": "201Hg", "quadrupole_coupling_size_MHz": 213, "highest_NQR_line_MHz": 110}, "Br1": {"Vzz_1e21_V_per_m2": 24.7, "asymmetry": 0.33, "isotope": "79Br", "quadrupole_coupling_size_MHz": 184, "highest_NQR_line_MHz": 93.8}, "Br2": {"Vzz_1e21_V_per_m2": -16.0, "asymmetry": 0.88, "isotope": "79Br", "quadrupole_coupling_size_MHz": 119, "highest_NQR_line_MHz": 66.9}, "Br3": {"Vzz_1e21_V_per_m2": 7.44, "asymmetry": 0.87, "isotope": "79Br", "quadrupole_coupling_size_MHz": 55.5, "highest_NQR_line_MHz": 31.1}, "Br4": {"Vzz_1e21_V_per_m2": 33.7, "asymmetry": 0.09, "isotope": "79Br", "quadrupole_coupling_size_MHz": 252, "highest_NQR_line_MHz": 126}, "Br5": {"Vzz_1e21_V_per_m2": 4.52, "asymmetry": 0.5, "isotope": "79Br", "quadrupole_coupling_size_MHz": 33.7, "highest_NQR_line_MHz": 17.5}}}, "ground_state": {"method": "r²SCAN+rVV10", "program": "dft", "energy_above_hull_meV_per_atom": 29, "magnetic_order": "none"}, "notes_on_the_results": {"notes": ["Where the asymmetry is near 1, Vzz's sign and axis say little."]}, "run_times": {"this_property": ["r²SCAN+rVV10 single point with electric field gradients (18 atoms, 81 k-points): 64 s on 4 vCPUs (Intel Xeon)."]}}